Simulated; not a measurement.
{"formula": "C7H11N3O5", "space_group": "P2_1", "property": "band gap", "method": {"name": "HSE06, without phonons or spin–orbit coupling, but for the values that name the coupling", "program": "dft", "known_error": "In our tests on crystals of molecules or rare-gas atoms, HSE06's gap was 2 to 4.6 eV narrower than our G₀W₀'s and 3.8 narrower than one measured band gap, though 0.3 above one edge of absorption."}, "notes": ["Coordinates of k are in the reciprocal axes of the conventional cell."], "structure": {"cell": {"a": 8.346, "b": 5.126, "c": 10.142, "beta": 96.47}, "sites": [["C", "2a", 0.0007, 0, 0.1679], ["C", "2a", 0.0806, 0.87, 0.2922], ["C", "2a", 0.1563, 0.6219, 0.8003], ["C", "2a", 0.1699, 0.2766, 0.6317], ["C", "2a", 0.2647, 0.4151, 0.7478], ["C", "2a", 0.3337, 0.66, 0.3774], ["C", "2a", 0.3595, 0.4051, 0.1982], ["H", "2a", 0.024, 0.3537, 0.9103], ["H", "2a", 0.0793, 0.1499, 0.134], ["H", "2a", 0.1081, 1.0134, 0.3722], ["H", "2a", 0.1291, 0.7674, 0.7218], ["H", "2a", 0.1461, 0.4158, 0.5496], ["H", "2a", 0.2377, 0.1116, 0.5986], ["H", "2a", 0.2287, 0.6601, 0.0707], ["H", "2a", 0.2716, 0.9191, 0.8907], ["H", "2a", 0.3689, 0.5104, 0.712], ["H", "2a", 0.3649, 0.3126, 0.9282], ["H", "2a", 0.4985, 0.3479, 0.3893], ["O", "2a", 0.0203, 0.1712, 0.6641], ["O", "2a", 0.2324, 0.747, 0.9153], ["O", "2a", 0.3197, 0.2277, 0.8464], ["O", "2a", 0.3471, 0.7499, 0.4904], ["O", "2a", 0.4105, 0.2443, 0.1246], ["N", "2a", 0.2326, 0.754, 0.2716], ["N", "2a", 0.2367, 0.5787, 0.1653], ["N", "2a", 0.411, 0.4492, 0.3313]], "relaxed_in": "r²SCAN+rVV10", "starting_structure": "a measured one from the Crystallography Open Database"}, "values": {"band_gap_eV": 6.08, "gap_type": "indirect", "valence_top_at": "zone-boundary point k = (0.5, 0, −0.5)", "conduction_bottom_at": "zone-boundary point k = (0.5, 0.5, −0.5)", "least_direct_gap_eV": 6.14, "least_direct_gap_at": "zone-boundary point k = (0.5, 0, 0)", "band_gap_with_spin_orbit_eV": 6.08}, "ground_state": {"method": "r²SCAN+rVV10", "program": "dft", "energy_above_hull_meV_per_atom": 220, "band_gap_eV": 4.98, "magnetic_order": "none"}, "notes_on_the_results": {"notes": ["Spin–orbit coupling doesn't change the gap in r²SCAN on this structure, and so is taken not to change HSE06's.", "The remaining notes are on the crystal's structure and ground state.", "Its volume ends 5% smaller than in the measured structure from which it began. The calculation leaves out thermal and zero-point expansion."]}, "run_times": {"this_property": ["HSE06 single point with band energies (52 atoms, 18 k-points, bands at 7 k-points): 46 s on 16 vCPUs (Intel Xeon).", "r²SCAN single point, 2 runs (52 atoms): 9 s (24 k-points) and 35 s (96 k-points) on 16 vCPUs (Intel Xeon).", "r²SCAN single point with band energies, 3 runs (52 atoms, 24 k-points): from 17 s (bands at 10 k-points) to 50 s (bands at 59 k-points) on 16 vCPUs (Intel Xeon), summing to 95 s.", "r²SCAN+SOC single point with band energies (52 atoms, 24 k-points, with a search for the band edges over many further k-points): 2.9 min on 16 vCPUs (Intel Xeon).", "Together these used 96 vCPU-minutes.", "Of these, the runs added for a study of the band edges with spin–orbit coupling (methods run: r²SCAN, r²SCAN+SOC) used 83 vCPU-minutes.", "A calculation may also rest on runs that weren't added for it."]}}